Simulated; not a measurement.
{"formula": "SmOBr", "space_group": "P4/nmm", "property": "Seebeck coefficient against doping and temperature", "of": {"carriers": "electrons"}, "method": {"name": "Boltzmann equation at a constant relaxation time, on HSE06's bands without spin–orbit coupling, as our own script fitted them to its levels and r²SCAN's", "program": "Our DFT code and BoltzTraP2 26.3.1", "known_error": "In our only tests with gaps over 1 eV in r²SCAN, on three oxides and TiCoSb, whose gaps reach 2.2 eV, it fell short of all 14 measured coefficients, typically by a third. Those tests were with spin–orbit coupling."}, "notes": ["BoltzTraP2 interpolated the bands from 163 k-points that symmetry leaves distinct, and misses further points near the edges by about 1 meV.", "Each mass is that of one parabolic band with as many electrons and the same conductivity or Seebeck coefficient.", "The values without an axis are for grains of all orientations side by side.", "While one sign of carrier conducts, the coefficient depends on how the relaxation time changes with energy, and not on its length. The second set of values has scattering in proportion to the density of states, which in doped crystals missed measurements by more, nearly always falling short, and sometimes had the wrong sign.", "Doping only moves the Fermi level in the static crystal's bands, which is crude at 10²¹ per cm³. Phonon drag and polarons are left out, and whether the crystal can be so doped or so heated isn't calculated.", "The remaining notes are on the crystal's structure and ground state.", "Sm is calculated as trivalent, with its 4f electrons held in the core, so their moment and levels are left out. Its PAW file is pslibrary's, regenerated with an added f projector that was set by agreement with VASP.", "Sm's empty 4f level may really lie below the conduction band, and narrow the gap.", "The gap in r²SCAN+rVV10 is usually too narrow, unless a real 4f level lies inside it."], "caution": "Some of these results are doubtful; see the notes after them.", "structure": {"origin_choice": 2, "cell": {"a": 3.94, "c": 7.909}, "sites": [["Sm", "2c", 0.25, 0.25, 0.1479], ["O", "2a", 0.75, 0.25, 0], ["Br", "2c", 0.25, 0.25, 0.6531]], "relaxed_in": "r²SCAN+rVV10", "starting_structure": "a measured one from the Crystallography Open Database"}, "values": {"net_doping_per_cm3": [1e+18, 1e+19, 1e+20, 1e+21], "seebeck_coefficient_microvolt_per_K": {"300 K": [-444, -250, -91, -89], "600 K": [-561, -366, -198, -144], "900 K": [-680, -484, -304, -184]}, "seebeck_coefficient_with_scattering_by_density_of_states_microvolt_per_K": {"300 K": [-393, -204, -59, 39], "600 K": [-483, -287, -107, 20], "900 K": [-548, -351, -163, -19]}, "seebeck_coefficient_by_axis_microvolt_per_K": {"a": {"300 K": [-442, -248, -90, -78], "600 K": [-553, -358, -189, -131], "900 K": [-665, -469, -289, -172]}, "c": {"300 K": [-450, -256, -97, -112], "600 K": [-581, -386, -223, -167], "900 K": [-714, -518, -337, -203]}}, "conductivity_over_relaxation_time_1e18_per_ohm_m_s": {"300 K": [0.041, 0.41, 4.0, 30], "600 K": [0.039, 0.38, 3.7, 29], "900 K": [0.033, 0.33, 3.2, 27]}, "conductivity_over_relaxation_time_by_axis_1e18_per_ohm_m_s": {"a": {"300 K": [0.047, 0.46, 4.4, 30], "600 K": [0.042, 0.42, 4.0, 28], "900 K": [0.035, 0.34, 3.3, 25]}, "c": {"300 K": [0.031, 0.31, 3.2, 31], "600 K": [0.031, 0.31, 3.1, 32], "900 K": [0.031, 0.31, 3.1, 30]}}, "fermi_level_above_the_conduction_band_bottom_eV": {"300 K": [-0.07, 0.0, 0.11, 0.31], "600 K": [-0.2, -0.07, 0.08, 0.28], "900 K": [-0.37, -0.19, 0.0, 0.24]}, "conductivity_mass_in_electron_masses": {"300 K": [0.68, 0.69, 0.71, 0.93], "600 K": [0.73, 0.73, 0.77, 0.97], "900 K": [0.85, 0.85, 0.88, 1.0]}, "seebeck_mass_in_electron_masses": {"300 K": [0.68, 0.68, 0.7, 3.2], "600 K": [0.84, 0.86, 1.0, 2.9], "900 K": [1.4, 1.4, 1.6, 2.8]}, "highest_power_factor_over_relaxation_time_1e10_W_per_m_K2_s": {"300 K": 24, "600 K": 60, "900 K": 91}, "doping_at_that_power_factor_per_cm3": {"300 K": 1e+21, "600 K": 1e+21, "900 K": 1e+21}, "seebeck_coefficient_at_that_power_factor_microvolt_per_K": {"300 K": -89, "600 K": -144, "900 K": -184}, "with_a_coefficient_of_at_least_100_microvolt_per_K": {"highest_power_factor_over_relaxation_time_1e10_W_per_m_K2_s": {"300 K": 3.5}, "doping_at_that_power_factor_per_cm3": {"300 K": 5e+19}, "seebeck_coefficient_at_that_power_factor_microvolt_per_K": {"300 K": -129}}, "gap_of_these_bands_eV": 5.59}, "ground_state": {"method": "r²SCAN+rVV10", "program": "our DFT code", "energy_above_hull_meV_per_atom": 0, "magnetic_order_without_4f_moments": "none"}, "notes_on_the_results": {"notes": ["The bands are r²SCAN's, corrected by a fit to HSE06's own levels at 60 k-points. Near the edges the fit misses a point that is left out of it by about 7 meV, on average.", "The bands have a gap of 5.59 eV, against a gap of 4.91 eV in r²SCAN. The 4f electrons of Sm are held in the core. That leaves out their moments, which would scatter the carriers, and their levels, which may lie in the gap and trap them.", "Within 0.3 eV of their bottom, the conduction bands have minima at Γ (one valley) and at a point near k = (0.35, 0.35, 0.02) (4 valleys, 0.27 eV higher). Here k is in the reciprocal axes of the conventional cell. Valleys with a barrier of under 15 meV between them count as one.", "These bands leave out spin–orbit coupling, which our DFT code can't give with the PAW files that we made to hold 4f in the core. It would change the coefficient wherever it splits or moves a band's edge. In VASP's r²SCAN, the bands have a gap of 4.78 eV with it, and a gap of 4.92 eV without.", "The highest power factor is sought among the dopings of 10¹⁷ to 10²¹ per cm³ that give the coefficient the carriers' own sign, and leave the Fermi level within 0.5 eV of the gap. At 300, 600 and 900 K it is still rising at one of those limits. At 300 K its coefficient is under 100 μV/K in size, so the carriers' own conduction of heat would leave a poor thermoelectric."]}, "run_times": {"this_property": ["Our DFT code, r²SCAN single point, 2 runs (6 atoms): 5 s (64 k-points) and 9 s (294 k-points) on 4 vCPUs (AMD EPYC).", "Our DFT code, r²SCAN single point with band energies, 6 runs (6 atoms, 64 k-points): from 5 s (bands at 10 k-points) to 10 s (bands at 58 k-points) on 4 vCPUs (AMD EPYC), summing to 45 s.", "Gaussian-process model of a hybrid's correction to the bands, 3 runs: 1 s each on 4 vCPUs (Intel Xeon), summing to 3 s.", "Our DFT code, HSE06 single point with band energies, 2 runs (6 atoms, 75 k-points, light settings): 1.7 min (bands at 20 k-points) and 2.1 min (bands at 28 k-points) on 16 vCPUs (AMD EPYC).", "BoltzTraP2, band interpolation and Boltzmann transport (6 atoms, 10 bands, 163 irreducible k-points): 5 s on 4 vCPUs (Intel Xeon).", "BoltzTraP2, band interpolation and search for valleys (6 atoms, 10 bands, 163 irreducible k-points): 2 s on 4 vCPUs (Intel Xeon).", "Together these used 65 vCPU-minutes."]}}